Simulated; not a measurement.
{"formula": "K2W(O2)4", "space_group": "R-3c", "property": "Bader charges", "method": {"name": "r²SCAN, with Bader's analysis of the density", "program": "our DFT code", "known_error": "In our tests on over 100 crystals, our DFT code's and VASP's mean charges of an element differed by 0.01 e in the median, and by about 0.3 e at most, in perchlorates, where our DFT code's match a calculation with all the electrons."}, "notes": ["A Bader charge is not an oxidation state: in a salt it's usually smaller, and in an alloy it also counts how the atoms share the space.", "Our own script averages the atoms' charges, and gives any maximum of the density on a bond between two like atoms of a non-metal or metalloid to those atoms.", "The values leave out spin–orbit coupling.", "The remaining notes are on the crystal's structure and ground state.", "The gap in r²SCAN is typically 20 to 30% too narrow, by our tests."], "values": {"mean_charges_e": {"K": 0.9, "W": 3.05, "O": -0.61}, "mean_basin_volumes_Å3": {"K": 19.5, "W": 8.5, "O": 14.5}}, "structure": {"cell": {"a": 11.588, "c": 25.393}, "sites": [["K", "6b", 0, 0, 0], ["K", "12c", 0, 0, 0.1665], ["K", "18e", 0.3527, 0, 0.25], ["W", "18e", 0.6817, 0, 0.25], ["O", "36f", 0.0189, 0.1824, 0.4072], ["O", "36f", 0.0354, 0.2523, 0.8156], ["O", "36f", 0.0575, 0.2359, 0.0452], ["O", "36f", 0.0884, 0.514, 0.3756]], "relaxed_in": "r²SCAN", "starting_structure": "a measured one from the Crystallography Open Database"}, "ground_state": {"method": "r²SCAN", "program": "our DFT code", "energy_above_hull_meV_per_atom": 280, "magnetic_order": "none"}, "run_times": {"this_property": ["Our DFT code, r²SCAN single point with Bader charges (66 atoms, 50 k-points): 38 s on 16 vCPUs (Intel Xeon)."]}}